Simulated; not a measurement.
{"formula": "Na4Y3BiO8", "space_group": "R-3m", "property": "Bader charges", "method": {"name": "r²SCAN, with Bader's analysis of the density", "program": "our DFT code", "known_error": "In our tests on over 100 crystals, our DFT code's and VASP's mean charges of an element differed by 0.01 e in the median, and by about 0.3 e at most, in perchlorates, where our DFT code's match a calculation with all the electrons."}, "notes": ["Sites are numbered by element in the order of the structure's list, and are given only where an element's atoms differ by 0.05 e or more.", "A Bader charge is not an oxidation state: in a salt it's usually smaller, and in an alloy it also counts how the atoms share the space.", "Our own script averages the atoms' charges, and gives any maximum of the density on a bond between two like atoms of a non-metal or metalloid to those atoms.", "The values leave out spin–orbit coupling.", "The remaining notes are on the crystal's structure and ground state.", "With spin–orbit coupling a gap in r²SCAN is usually too narrow, so it needn't be nearer the real one than the gap without."], "values": {"mean_charges_e": {"Na": 0.87, "Y": 2.16, "Bi": 1.77, "O": -1.46}, "charges_of_unlike_sites_e": {"O1": -1.51, "O2": -1.45}, "mean_basin_volumes_Å3": {"Na": 8.5, "Y": 12.5, "Bi": 18.1, "O": 16.9}}, "structure": {"cell": {"a": 6.864, "c": 16.566}, "sites": [["Na", "3a", 0, 0, 0], ["Na", "9e", 0.5, 0, 0], ["Y", "9d", 0.5, 0, 0.5], ["Bi", "3b", 0, 0, 0.5], ["O", "6c", 0, 0, 0.2371], ["O", "18h", 0.1608, 0.8392, 0.0937]], "relaxed_in": "r²SCAN", "starting_structure": "a calculated one from the Alexandria database"}, "ground_state": {"method": "r²SCAN", "program": "our DFT code", "energy_above_hull_meV_per_atom": 29, "magnetic_order": "none"}, "notes_on_the_results": {"notes": ["The remaining notes are on the crystal's structure and ground state.", "Without spin–orbit coupling, a wide gap in r²SCAN of an oxide of Bi is typically within about 10% of the measured edge of absorption."]}, "run_times": {"this_property": ["Our DFT code, r²SCAN single point with Bader charges (16 atoms, 6×6×6 k-mesh): 11 s on 4 vCPUs (Intel Xeon)."]}}